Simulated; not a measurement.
{"formula": "SnTe", "space_group": "Pnma", "property": "point defect", "of": {"defect": "O on Te's site"}, "method": {"name": "HSE06 supercell at one k-point, with the atoms held where r²SCAN+rVV10 left them after a search in PBEsol, and corrected for its size", "program": "VASP 6.6.1, with our DFT code for the band gap and the permittivities, and pydefect 0.10.1 for the correction", "known_error": "This sort of defect wasn't checked systematically, but donors' levels deeper than 0.1 eV were 0.3 eV from measured ones on average, and anion vacancies' 0.5 eV."}, "notes": ["Charges from +2 to −2 were calculated, in a supercell of 48 atoms whose images lie 9.5 Å apart. There, at one mean-value k-point, away from Γ, VASP relaxed 17 defect structures with PBEsol, and then, with r²SCAN+rVV10, the best at each charge that the defect held. A relaxation stops, often at its first step in the second functional, once it is predicted to gain under 4 meV more in the first or 8 meV in the second, and that gain is counted. One that runs out of steps may have up to 50 meV left. The size correction (after Kumagai and Oba) uses a static permittivity of 26 to 54 by axis.", "An electron that might trap itself beside it wasn't sought. Only the nearest neighbours are listed, so longer bonds may be left out."], "caution": "The crystal's structure or ground state is in some doubt; see the notes after the results.", "values": {"host_band_gap_eV": 0.47, "stable_charges": [0], "transition_levels": []}, "structure": {"cell": {"a": 12.256, "b": 4.429, "c": 4.748}, "sites": [["Sn", "4c", 0.12, 0.25, 0.0922], ["Te", "4c", 0.358, 0.25, 0.0112]], "relaxed_in": "r²SCAN+rVV10", "starting_structure": "a calculated one from the Open Quantum Materials Database"}, "ground_state": {"method": "r²SCAN+rVV10", "program": "our DFT code", "energy_above_hull_meV_per_atom": 13, "magnetic_order": "none"}, "notes_on_the_results": {"notes": ["VASP then ran HSE06 on one of the defect's structures and on the perfect cell, with the atoms held. Those are the states that were stable in r²SCAN or might become so, and the hybrid hasn't tested any other charge. The valence-band top is the perfect cell's highest level, moved by r²SCAN's step from its k-point to the true top, and the gap of 0.5 eV is HSE06's by our DFT code. These values leave out spin–orbit coupling, which narrows the ground state's gap by 0.08 eV.", "The defect is neutral at every Fermi level, with no level found in the gap. No positive state was found to be stable in the gap. No negative state was found to be stable in the gap.", "Counting from the valence-band top, the study from r²SCAN+rVV10's energies, in the same gap, has no level in the gap.", "At a charge of 0, it has 3 Sn at 2.16 to 2.19 Å, where Te had 5 Sn at 2.94 to 3.55 Å (of which 2 Sn are now 4.14 to 4.20 Å away), and lies 0.8 Å off the site.", "The remaining notes are on the crystal's structure and ground state.", "The crystal lies 13 meV per atom above another structure of this formula, a measured one (COD 4031692) in space group Fm-3m.", "In r²SCAN+rVV10, a gap as narrow as this crystal's is often half the real one, or less."]}, "run_times": {"this_property": ["Our DFT code, r²SCAN single point, 2 runs (8 atoms): 8 s (40 k-points) and 15 s (168 k-points) on 4 vCPUs (AMD EPYC).", "Our DFT code, r²SCAN single point with band energies (8 atoms, 100 k-points, bands at 121 k-points): 8 s on 16 vCPUs (AMD EPYC).", "Our DFT code, r²SCAN single point with band energies, 4 runs (8 atoms): from 10 s (72 k-points, bands at 4 k-points) to 14 s (100 k-points, bands at 10 k-points) on 4 vCPUs, summing to 48 s.", "Our DFT code, HSE06 single point with band energies (8 atoms, 72 k-points, bands at 8 k-points): 3.0 min on 16 vCPUs (AMD EPYC).", "Our DFT code, r²SCAN DFPT Γ-point phonons, permittivity and Born charges with their ground state (8 atoms, 168 k-points, further k-points of its own for the field's response): 1.7 min on 16 vCPUs (AMD EPYC).", "pydefect, finite-size charge corrections, 17 runs: 2 to 4 s each on 4 vCPUs (Intel Xeon), summing to 53 s.", "Its runs, timed or not, include those on the perfect crystal, and the semilocal search for the defect's structures."]}}